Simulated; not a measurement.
{"series": "Guests making the same hops into vacancies of amorphous Hf₄₁Si₁₁N₄₈, in which only the guest changes", "guest": "Pt", "host": "amorphous Hf₄₁Si₁₁N₄₈", "what": "One Pt atom on a site of Hf, hopping into a vacancy of that site's element beside it. A real glass needn't diffuse by vacancies, which can close up, above all when it's warm.", "method": "Plane-wave PAW DFT in our DFT code, in neutral cells at the host's own lattice, with a Gaussian smearing of 0.1 eV and no vibrational terms. r²SCAN relaxed the atoms to about 0.025 eV/Å, and ran climbing-image elastic bands to 0.06, at the one k-point (¼, ¼, ¼) and without the program's default test that a top has only one unstable direction. Its energies are single points with a search for lower electronic states, on a shifted 2×2×2 mesh, with a smooth cutoff centred on 570 eV, and are extrapolated to no smearing. PBEsol and RPBE have the same structures, scaled to the host's volume in that functional, with no relaxation or search of their own, so a very low barrier can come out negative. They start from r²SCAN's state, or for a foreign guest from V to Ni afresh, with a moment on it.", "search": "The learned potential PET-MAD-S 1.6 tried 24 random vacancies, each with up to three of its nearest like atoms. 21 stayed open at both ends of a hop with a barrier, and each took its easiest such hop. r²SCAN ran 12 of them for the host's own atom, and these are among those that it confirmed. So they aren't a fair sample of all its sites, and probably favour that atom over a guest. A guest starts from that atom's band. The potential also relaxed three bowed paths for it, and r²SCAN ran the lowest that went another way, if that was about as low. Other neighbours' hops, and the vacancy's way back round the guest, weren't tried.", "definitions": "The substitution energy is that of exchanging a host atom for the guest, with both elements as reservoirs. It and the binding count from any lower state to which the host relaxed once its atom was put back (host_settled_by_eV). A vacancy's formation energy is against its own element too. The binding is positive where the guest makes the vacancy cheaper to form. The barrier is the path's top over its start. The activation over the host's own atom is the guest's barrier, less that atom's on the same hop and less the binding. An element's reference is its crystal, relaxed in each functional: face-centred cubic Pt; hexagonal close-packed Hf. A rate is (kT/h) exp(−barrier/kT), with that prefactor assumed, for a guest that is already at the start. It ignores the hop back, and so is no rate of diffusion. Neighbours lie within 0.45 Å of the sum of the two covalent radii. Charges and volumes are Bader's, and are null where the program warned of unstable basins at or beside the guest, and for Be, whose charges proved erratic. Moments are Hirshfeld's, and in a host that is otherwise no magnet a small one on the cell alone may be an artefact. atoms_near lists those within 3.6 Å of the guest, by their x, y and z from it in Å. band is at the one k-point, and gives each image's distance of the guest from its start in Å, and its energy in eV. Of the other bands, an unfinished one was usually stopped as too high, so its top is no saddle, and one to no well ends under 0.05 eV below its top. band's_warnings are the program's own codes. estimated_change_at_a_relaxed_volume_eV comes from the pressures and the bulk modulus, and isn't included in any value.", "lab_check": "This sort of host hasn't been checked. In metallic glasses, changes between guests in the main method's mean activation over the host's own atom missed those in measured activation energies of diffusion by 105% of their size.", "known_errors": "Sites differ, and one guest's barriers in one host scatter by a median 60% of their mean. A missed path leaves a barrier too high. Twice as many bowed paths from another seed moved 48 barriers by a mean of 0.000 eV (0.0% of their mean size). Going from the one k-point to the mesh moved 1309 barriers of voids and vacancies by a mean of 0.05 eV (5% of their mean size), and a 3×3×3 mesh then moved 16 voids' barriers by a mean of 0.02 eV (1% of their mean size). VASP's r²SCAN, on the same structures, differed from 23 barriers by a mean of 0.005 eV (0.5% of their mean size). The test of a top's order left 13 voids' barriers unchanged, 12 of them in metallic glasses. Three more, in trial cells of nitrides, gave no comparison, as the repeat found a lower start. No larger cell was tried.", "the_host": {"cells": "3 periodic cells with no surface, chosen from four or five for a low energy and no strong Bragg peak, though so small a cell can be partly ordered or demixed. Learned potentials quenched them from the melt (NEP89, under 1 GPa, at about 600 K/ps; PET-MAD-S 1.6 at about 300 K/ps), with springs to keep hot anions from pairing. The learned PET-MAD-S 1.6 annealed each briefly and kept whichever of 430 or more local disturbances, swaps of unlike atoms among them, lowered it, and r²SCAN relaxed it to about zero stress. Such a glass can still settle further, and a deposited film can be more porous, less pure or crystalline.", "atoms_in_a_cell": {"Hf": 46, "N": 54, "Si": 12}, "in_r²SCAN_without_spin": {"density_g_cm3": 9.89, "one_cell's_rough_bulk_modulus_GPa": 170, "states_at_the_Fermi_level_per_eV_and_atom": 0.15, "mean_Bader_charges_e": {"Hf": 2.19, "N": -1.85, "Si": -0.09}}}, "over_the_hops": {"on_Hf_sites": {"substitution_energy_eV": {"count": 4, "mean": {"r²SCAN": 2.71, "PBEsol": 2.99, "RPBE": 2.43}, "r²SCAN's_range": [3.52], "r²SCAN's_standard_error": 0.44, "methods'_agreement_beyond_0.05_eV": {"on_each_member's_sign": {"agree": 4, "disagree": 0}, "on_each_pair's_order": {"agree": 6, "disagree": 0}}}, "binding_to_the_vacancy_eV": {"count": 3, "mean": {"PBEsol": -0.96, "RPBE": -0.78}, "r²SCAN's_range": [-1.72], "r²SCAN's_standard_error": 0.52, "methods'_agreement_beyond_0.05_eV": {"on_each_member's_sign": {"agree": 2, "disagree": 1}, "on_each_pair's_order": {"agree": 3, "disagree": 0}}}, "barrier_eV": {"count": 4, "mean": {"r²SCAN": 1.39, "PBEsol": 1.16, "RPBE": 1.34}, "r²SCAN's_range": [0.55, 2.09], "r²SCAN's_standard_error": 0.32, "methods'_agreement_beyond_0.05_eV": {"on_each_member's_sign": {"agree": 4, "disagree": 0}, "on_each_pair's_order": {"agree": 5, "disagree": 0, "too_close_to_tell": 1}}}, "activation_over_the_host's_own_atom_eV": {"count": 3, "mean": {"PBEsol": -0.07, "RPBE": 0.04}, "r²SCAN's_range": [0.61], "r²SCAN's_standard_error": 0.45, "methods'_agreement_beyond_0.05_eV": {"on_each_member's_sign": {"agree": 2, "disagree": 1}, "on_each_pair's_order": {"agree": 3, "disagree": 0}}}}}, "hops": [{"hop": 1, "cell": 1, "between_sites_of": "Hf", "no_binding": "The guest's places with and without the vacancy are 1.7 Å apart, so the difference between two sites might count as binding.", "doubts": ["At the start, the guest lies over 1 Å from its place in the hop of the host's own atom."], "barrier_eV": {"r²SCAN": 2.09, "PBEsol": 1.85, "RPBE": 2.15}, "end_over_start_eV": {"r²SCAN": 1.58, "PBEsol": 1.29, "RPBE": 1.73}, "substitution_energy_eV": {"r²SCAN": 3.52, "PBEsol": 3.75, "RPBE": 3.16}, "barrier_of_the_host's_own_atom_eV": {"r²SCAN": 1.2, "PBEsol": 1.19, "RPBE": 1.15}, "vacancy's_formation_energy_with_no_guest_eV": {"r²SCAN": 2.81, "PBEsol": 3.36, "RPBE": 2.31}, "log10_of_the_hop's_rate_per_s": {"100 °C": {"r²SCAN": -15.3, "PBEsol": -12.1, "RPBE": -16.2, "spread": 4.1}, "400 °C": {"r²SCAN": -2.5, "PBEsol": -0.7, "RPBE": -3.0, "spread": 2.3}}, "in_r²SCAN": {"with_no_vacancy": {"distance_from_the_site_Å": 1.0, "neighbours": {"Hf": {"count": 5, "shortest_Å": 2.7, "mean_Å": 3.08}, "N": {"count": 2, "shortest_Å": 2.07, "mean_Å": 2.11}, "Si": {"count": 2, "shortest_Å": 2.39, "mean_Å": 2.4}}, "charge_e": -0.54, "volume_Å³": 20.0, "moment_μB": 0.0}, "at_the_start": {"neighbours": {"Hf": {"count": 4, "shortest_Å": 2.78, "mean_Å": 2.99}, "N": {"count": 2, "shortest_Å": 2.24, "mean_Å": 2.27}, "Si": {"count": 2, "shortest_Å": 2.23, "mean_Å": 2.46}}, "charge_e": -0.89, "volume_Å³": 23.5, "moment_μB": 0.0}, "at_the_top": {"neighbours": {"Hf": {"count": 5, "shortest_Å": 3.0, "mean_Å": 3.23}, "N": {"count": 3, "shortest_Å": 2.05, "mean_Å": 2.15}}, "charge_e": 0.26, "volume_Å³": 21.9, "moment_μB": 0.5, "cell's_moment_μB": 1.5, "moment's_size_in_each_method_μB": {"r²SCAN": 0.5, "PBEsol": 0.0, "RPBE": 0.3}}, "moving_most_across_the_top": "the guest", "at_the_end": {"neighbours": {"Hf": {"count": 4, "shortest_Å": 2.9, "mean_Å": 3.13}, "N": {"count": 4, "shortest_Å": 2.09, "mean_Å": 2.16}}, "charge_e": 0.54, "volume_Å³": 19.2, "moment_μB": 0.0}, "jump_Å": 2.64, "neighbours_left_behind": 5, "other_atoms_that_moved_over_1_Å": [], "band": [[0.0, 0.0], [0.2, 0.19], [0.7, 0.7], [1.1, 0.89], [1.6, 1.37], [2.1, 2.1], [2.4, 1.82], [2.6, 1.55]], "other_bands'_tops_eV": ["2.10"], "moved_with_spin": false, "rise_in_the_cell's_pressure_from_start_to_top_GPa": -0.7, "estimated_change_at_a_relaxed_volume_eV": {"barrier": 0.05}}, "notes_on_the_results": {"doubts": ["At the end, a host atom lies over 1 Å from its place in the hop of the host's own atom."]}}, {"hop": 2, "cell": 1, "between_sites_of": "Hf", "left_the_site": "With no vacancy beside it, the guest slid 1.5 Å off the site.", "doubts": ["Some of these results are doubtful; see the notes after them."], "barrier_eV": {"r²SCAN": 0.55, "PBEsol": 0.41, "RPBE": 0.45}, "end_over_start_eV": {"r²SCAN": -0.72, "PBEsol": -1.02, "RPBE": -0.82}, "substitution_energy_eV": {"PBEsol": 2.17, "RPBE": 1.5}, "binding_to_the_vacancy_eV": {"PBEsol": -0.17, "RPBE": 0.0}, "activation_over_the_host's_own_atom_eV": {"PBEsol": -0.78, "RPBE": -0.91}, "barrier_of_the_host's_own_atom_eV": {"r²SCAN": 1.35, "PBEsol": 1.35, "RPBE": 1.36}, "vacancy's_formation_energy_with_no_guest_eV": {"r²SCAN": 2.23, "PBEsol": 2.63, "RPBE": 1.91}, "log10_of_the_hop's_rate_per_s": {"100 °C": {"r²SCAN": 5.5, "PBEsol": 7.4, "RPBE": 6.8, "spread": 1.9}, "400 °C": {"r²SCAN": 9.1, "PBEsol": 10.1, "RPBE": 9.8, "spread": 1.0}}, "in_r²SCAN": {"with_no_vacancy": {"distance_from_the_site_Å": 1.5, "neighbours": {"Hf": {"count": 7, "shortest_Å": 2.73, "mean_Å": 3.16}, "N": {"count": 1, "shortest_Å": 2.24, "mean_Å": 2.24}, "Si": {"count": 1, "shortest_Å": 2.46, "mean_Å": 2.46}}, "charge_e": -1.0, "volume_Å³": 25.5, "moment_μB": 0.0}, "at_the_start": {"neighbours": {"Hf": {"count": 6, "shortest_Å": 2.56, "mean_Å": 3.07}, "N": {"count": 2, "shortest_Å": 2.29, "mean_Å": 2.34}, "Si": {"count": 2, "shortest_Å": 2.47, "mean_Å": 2.62}}, "charge_e": -0.89, "volume_Å³": 24.4, "moment_μB": 0.0}, "at_the_top": {"neighbours": {"Hf": {"count": 6, "shortest_Å": 2.89, "mean_Å": 3.15}, "Si": {"count": 2, "shortest_Å": 2.4, "mean_Å": 2.51}}, "charge_e": -0.94, "volume_Å³": 25.1, "moment_μB": 0.0}, "moving_most_across_the_top": "the guest", "at_the_end": {"neighbours": {"Hf": {"count": 4, "shortest_Å": 2.73, "mean_Å": 3.02}, "N": {"count": 1, "shortest_Å": 2.22, "mean_Å": 2.22}, "Si": {"count": 2, "shortest_Å": 2.31, "mean_Å": 2.33}}, "charge_e": -1.28, "volume_Å³": 27.1, "moment_μB": 0.0}, "jump_Å": 2.85, "neighbours_left_behind": 8, "other_atoms_that_moved_over_1_Å": [], "band": [[0.0, 0.0], [0.2, 0.1], [0.6, 0.32], [1.0, 0.52], [1.4, 0.47], [1.4, 0.45], [1.6, 0.44], [1.6, 0.46], [1.8, 0.43], [2.5, -0.3], [2.9, -0.74]], "other_bands'_tops_eV": ["0.52"], "moved_with_spin": false, "rise_in_the_cell's_pressure_from_start_to_top_GPa": -0.09, "estimated_change_at_a_relaxed_volume_eV": {"barrier": 0.0}}, "notes_on_the_results": {"doubts": ["At the end, the guest lies over 1 Å from its place in the hop of the host's own atom."]}}, {"hop": 3, "cell": 2, "between_sites_of": "Hf", "doubts": ["Some of these results are doubtful; see the notes after them."], "barrier_eV": {"r²SCAN": 1.36, "PBEsol": 0.99, "RPBE": 1.38}, "end_over_start_eV": {"r²SCAN": 1.35, "PBEsol": 0.97, "RPBE": 1.39}, "substitution_energy_eV": {"r²SCAN": 2.38, "PBEsol": 2.64, "RPBE": 2.07}, "binding_to_the_vacancy_eV": {"r²SCAN": -1.72, "PBEsol": -1.45}, "activation_over_the_host's_own_atom_eV": {"r²SCAN": 0.24, "PBEsol": -0.29, "RPBE": 0.47}, "barrier_of_the_host's_own_atom_eV": {"r²SCAN": 2.84, "PBEsol": 2.73, "RPBE": 2.54}, "log10_of_the_hop's_rate_per_s": {"100 °C": {"r²SCAN": -5.5, "PBEsol": -0.5, "RPBE": -5.8, "spread": 5.3}, "400 °C": {"r²SCAN": 2.9, "PBEsol": 5.7, "RPBE": 2.8, "spread": 2.9}}, "in_r²SCAN": {"with_no_vacancy": {"distance_from_the_site_Å": 0.7, "neighbours": {"Hf": {"count": 3, "shortest_Å": 2.82, "mean_Å": 3.02}, "N": {"count": 1, "shortest_Å": 2.17, "mean_Å": 2.17}, "Si": {"count": 2, "shortest_Å": 2.38, "mean_Å": 2.39}}, "charge_e": -0.87, "volume_Å³": 23.2, "moment_μB": 0.0}, "at_the_start": {"neighbours": {"Hf": {"count": 4, "shortest_Å": 2.84, "mean_Å": 3.14}, "N": {"count": 1, "shortest_Å": 2.13, "mean_Å": 2.13}, "Si": {"count": 2, "shortest_Å": 2.37, "mean_Å": 2.38}}, "charge_e": -0.82, "volume_Å³": 24.2, "moment_μB": 0.0}, "at_the_top": {"neighbours": {"Hf": {"count": 4, "shortest_Å": 2.83, "mean_Å": 3.09}, "N": {"count": 4, "shortest_Å": 2.07, "mean_Å": 2.14}}, "charge_e": 0.47, "volume_Å³": 18.5, "moment_μB": 0.0, "atoms_near": "N -0.87 -1.84 0.36; N 1.39 -0.76 -1.45; N 1.16 1.82 -0.11; N -1.60 1.24 0.86; Hf 2.71 0.51 -0.63; Hf -0.89 -1.61 2.40; Hf -0.20 2.73 1.34; N -2.33 0.35 -1.98; Si 2.42 -0.92 1.75; Si 0.42 2.79 -1.42; Hf -0.85 0.97 -3.22"}, "moving_most_across_the_top": "Hf, 3.5 Å from the guest", "at_the_end": {"neighbours": {"Hf": {"count": 3, "shortest_Å": 2.84, "mean_Å": 2.96}, "N": {"count": 4, "shortest_Å": 2.07, "mean_Å": 2.14}}, "charge_e": 0.5, "volume_Å³": 18.8, "moment_μB": 0.0}, "jump_Å": 3.25, "neighbours_left_behind": 5, "other_atoms_that_moved_over_1_Å": [], "band": [[0.0, 0.0], [0.8, 0.28], [2.0], [2.7, 0.31], [2.9, 0.2], [2.9, -0.49], [3.0, -0.13], [3.3, 1.32], [3.2, 1.31]], "band's_warnings": ["neb_end_point"], "other_bands'_tops_eV": ["1.32 (to no well)"], "moved_with_spin": false, "rise_in_the_cell's_pressure_from_start_to_top_GPa": -1.17, "estimated_change_at_a_relaxed_volume_eV": {"barrier": 0.06}}, "notes_on_the_results": {"doubts": ["Between its ends the band dips 0.5 eV below both, so the barrier isn't that of leaving the lowest state on the way.", "The end lies under 0.05 eV below the top, on the band or in the single points, so the guest may fall straight back.", "At the start, a host atom lies over 1 Å from its place in the hop of the host's own atom."]}}, {"hop": 4, "cell": 3, "between_sites_of": "Hf", "doubts": ["At the start, the guest lies over 1 Å from its place in the hop of the host's own atom.", "Some of these results are doubtful; see the notes after them."], "barrier_eV": {"r²SCAN": 1.56, "PBEsol": 1.41, "RPBE": 1.38}, "substitution_energy_eV": {"r²SCAN": 3.31, "PBEsol": 3.4, "RPBE": 3.0}, "binding_to_the_vacancy_eV": {"PBEsol": -1.27, "RPBE": -0.72}, "activation_over_the_host's_own_atom_eV": {"r²SCAN": 0.61, "PBEsol": 0.86, "RPBE": 0.56}, "barrier_of_the_host's_own_atom_eV": {"r²SCAN": 1.84, "PBEsol": 1.82, "RPBE": 1.55}, "vacancy's_formation_energy_with_no_guest_eV": {"r²SCAN": 2.15, "PBEsol": 2.54, "RPBE": 1.77}, "log10_of_the_hop's_rate_per_s": {"100 °C": {"r²SCAN": -8.2, "PBEsol": -6.1, "RPBE": -5.8, "spread": 2.4}, "400 °C": {"r²SCAN": 1.5, "PBEsol": 2.6, "RPBE": 2.8, "spread": 1.3}}, "in_r²SCAN": {"with_no_vacancy": {"distance_from_the_site_Å": 0.8, "neighbours": {"Hf": {"count": 6, "shortest_Å": 2.78, "mean_Å": 3.08}, "N": {"count": 4, "shortest_Å": 2.02, "mean_Å": 2.12}}, "charge_e": 0.33, "volume_Å³": 18.9, "moment_μB": 0.0, "cell's_moment_μB": 0.4}, "at_the_start": {"neighbours": {"Hf": {"count": 5, "shortest_Å": 2.67, "mean_Å": 2.9}, "N": {"count": 3, "shortest_Å": 2.06, "mean_Å": 2.1}}, "charge_e": -0.2, "volume_Å³": 22.1, "moment_μB": 0.0, "atoms_near": "N -1.23 -1.14 1.19; N 0.93 1.61 -0.91; N 1.72 -1.27 0.36; Hf -1.09 1.63 -1.82; Hf -2.68 -0.09 0.17; Hf 2.68 0.27 -0.89; Hf 0.83 -2.61 -0.91; N -2.34 2.00 0.51; Hf -0.21 -2.64 2.13; N -2.78 0.20 -1.98; N 0.44 -0.72 3.40"}, "at_the_top": {"neighbours": {"Hf": {"count": 6, "shortest_Å": 2.68, "mean_Å": 3.1}, "N": {"count": 2, "shortest_Å": 2.09, "mean_Å": 2.3}}, "charge_e": -0.2, "volume_Å³": 22.6, "moment_μB": 0.0}, "moving_most_across_the_top": "the guest", "jump_Å": 4.23, "neighbours_left_behind": 8, "other_atoms_that_moved_over_1_Å": [], "band": [[0.0, 0.0], [1.4, 1.56], [2.5, 0.18], [3.3, -0.21], [4.3, -0.95], [3.9, -0.1], [3.9, -0.46], [3.9, -0.21], [4.3, -0.24], [4.2, -0.11], [4.2, 0.02]], "band's_warnings": ["neb_end_point"], "other_bands'_tops_eV": ["1.99"], "moved_with_spin": false, "rise_in_the_cell's_pressure_from_start_to_top_GPa": -0.14, "estimated_change_at_a_relaxed_volume_eV": {"barrier": 0.01}}, "notes_on_the_results": {"doubts": ["Between its ends the band dips 0.9 eV below both, so the barrier isn't that of leaving the lowest state on the way."]}}], "run_times": ["r²SCAN relaxations and elastic bands in our DFT code, for a hop into a vacancy, 3 runs (111 atoms): 30 to 61 s each on one H200.", "searches for lower electronic states, and single points in r²SCAN, PBEsol and RPBE, in our DFT code, 7 runs (111 to 112 atoms): 1,615 to 7,016 s each on 16 vCPUs (AMD EPYC).", "a search for paths on the learned potential PET-MAD-S 1.6, 4 runs (111 atoms): 412 to 763 s each on 4 vCPUs (AMD EPYC, Intel Xeon).", "r²SCAN relaxations and elastic bands in our DFT code, for a hop into a vacancy, 5 runs (111 atoms): 57 to 159 s each on one H100.", "searches for lower electronic states, and single points in r²SCAN, PBEsol and RPBE, in our DFT code, 8 runs (111 to 112 atoms): 42 to 152 s each on one H100.", "r²SCAN relaxations in our DFT code, of a guest on the host's site, 4 runs (112 atoms): 259 to 2,504 s each on 8 vCPUs (AMD EPYC, Intel Xeon).", "r²SCAN relaxation of an element's crystal in our DFT code, 2 runs (1 to 2 atoms): 10 to 35 s each on 8 vCPUs (AMD EPYC).", "PBEsol relaxation of an element's crystal in our DFT code, 2 runs (1 to 2 atoms): 7 to 19 s each on 8 vCPUs (AMD EPYC).", "RPBE relaxation of an element's crystal in our DFT code, 2 runs (1 to 2 atoms): 7 to 25 s each on 8 vCPUs (AMD EPYC)."]}